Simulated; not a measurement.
{"formula": "SrCa2LaAu4", "space_group": "R-3m", "property": "optical response and colour of a metal", "method": {"name": "r²SCAN", "program": "dft", "known_error": "In our tests on 21 metals, its reflectance near 633 nm missed the measured one by 4 percentage points in the median, but by 19 to 28 in copper, TiN and AuAl₂, and in an earlier test by 38 in VN."}, "notes": ["The spectrum is that of independent particles, without local fields or spin–orbit coupling. The free electrons' damping isn't calculated, but taken as 0.1 eV. The transitions between bands are smeared by 0.1 eV, and their lifetimes, which would smooth peaks and dips, are left out.", "A reflectance is a flat surface's at normal incidence, and the colour is that of its mirror reflection in daylight. They and ε are means over polarisations. The film is free-standing and has that mean ε, and the sunlight is AM1.5G. The sphere is far smaller than the wavelength, and a value for a range is a mean over photon energy. The dip is the lowest clear local minimum from 390 to 750 nm, and its place is only rough.", "r²SCAN puts the filled d bands of Au too high, so any transitions from them begin too low, in a true metal by some tenths of an eV. r²SCAN misplaces the f levels of La, so the transitions from or to them are unreliable.", "The lowest plasmon is taken as the first energy at which ε₁ rises through zero with an ε₂ under 2, or under 5 if that zero is sharp. The strongest peak of energy loss can lie far higher."], "values": {"unscreened_plasma_energy_of_free_electrons_eV": 4.67, "least_unscreened_plasma_energy_over_polarisations_eV": 4.47, "polarisation_of_plasmon_and_onset": "none, as they are those of the mean ε", "lowest_plasmon_eV": 2.58, "interband_onset_eV": null, "width_of_clear_window_above_plasmon_eV": 0.0, "reflectance_percent": {"450 nm": 16, "550 nm": 66, "633 nm": 68, "650 nm": 68}, "permittivity_at_633_nm": {"ε1": -8.2, "ε2": 6.7}, "dip_in_reflectance": {"wavelength_nm": 460, "reflectance_percent": 15}, "interband_ε2": {"0.5 eV": 94, "0.75 eV": 32, "1 eV": 16, "1.25 eV": 9.3, "1.5 eV": 7.3, "2 eV": 5.9, "3 eV": 5.9, "5 eV": 5.7}, "plasmonic_quality_−ε1/ε2_at_633_nm": 1.2, "colour_CIELAB": {"L*": 82, "a*": -6, "b*": 53, "C*": 53}, "sunlight_absorbed_by_an_opaque_piece_percent": 34, "daylight_through_a_10_nm_film_percent": 64, "width_of_hyperbolic_range_eV": 0.0, "absorption_of_a_small_sphere_in_water_um2_per_um3": {"400 to 700 nm": 37, "700 to 1350 nm": 6.8}, "mean_interband_ε2_from_800_to_2500_nm": 24}, "structure": {"cell": {"a": 5.237, "c": 25.698}, "sites": [["Sr", "3a", 0, 0, 0], ["Ca", "6c", 0, 0, 0.2515], ["La", "3b", 0, 0, 0.5], ["Au", "6c", 0, 0, 0.1287], ["Au", "6c", 0, 0, 0.3787]], "relaxed_in": "r²SCAN", "starting_structure": "a calculated one from the Alexandria database"}, "ground_state": {"method": "r²SCAN", "program": "dft", "energy_above_hull_meV_per_atom": 38, "magnetic_order": "none"}, "notes_on_the_results": {"notes": ["The free electrons' plasma energy is 4.67 eV (4.8 across c and 4.5 along c). With the transitions between bands, the lowest plasmon lies at 2.58 eV, where the mean ε₁ rises through zero and ε₂, with the free electrons' part, is 2.4. With such a loss a zero counts only if its width is under a fifth of its energy, and this one's width is 0.37 eV. By axis, the lowest plasmons are: 2.58 eV across c and 2.57 eV along c.", "Up to 8 eV, the mean ε₂ of the transitions between bands has local peaks of 8.7 at 3.2 eV and 4.9 at 6.4 eV. It is already over 1 at 0.3 eV, the lowest energy that is looked at, so no onset is given. It is over 1 at the plasmon, so no clear window, in which it would stay under 1, opens there.", "At 633 nm, depending on the polarisation, it reflects 67% across c and 72% along c, a contrast of 5 points.", "Between 0.5 and 5 eV, a small sphere of it in water absorbs with its most prominent peak at 2.34 eV, where its cross-section for each volume is 97 μm² per μm³ and ε is −3.3 + 2.4i. The sphere's plasmon needs ε₁ near −3.5 and a small ε₂.", "From 6.88 eV to 7.12 eV, ε₁ is negative for one polarisation and positive for another, and that is the widest of several such stretches. But to count as hyperbolic it has to be larger in size than ε₂ in both, and no such range is 0.05 eV wide. Within that stretch it comes nearest at 7.07 eV, where ε is −0.13 + 4.6i across c and 0.12 + 4.7i along c."]}, "run_times": {"this_property": ["r²SCAN single point with independent-particle optics (8 atoms, 338 k-points, 169-point k-mesh for the optics, 144 bands, k·p interpolation between the k-points): 1.7 min on 4 vCPUs (AMD EPYC)."]}}